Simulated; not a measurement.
{"formula": "Ca2InGaF8", "space_group": "P2/m", "property": "relaxed structure and formation energy", "method": {"name": "r²SCAN", "program": "dft", "known_error": "On oxides and halides in our tests, it missed measured formation enthalpies by 0.07 eV per atom and volumes by 1% on average. Its competing phases and elements may have used any of our builds. Put on one zero, their energies agreed within 0.13 meV per atom in nine of ten, but about one magnetic run in fifty ended in another state."}, "notes": ["A learned potential took the relaxation's first steps, and DFT finished it. No distortion of lower symmetry was looked for, except any that an order of spins or orbitals brings, so the crystal may be unstable against one.", "The hull is built from a list of measured and predicted phases of these elements, in the same method. Most of those were relaxed by a learned potential and then loosely by DFT, which in a few left the potential's cell as it was.", "A label such as F1 counts that element's sites, in the structure's order.", "The formation energy is relative to fcc Ca, tetragonal In, α-Ga and F₂ molecules.", "Our list of phases has no other structure of this formula, so none was compared.", "The gap of a halide in r²SCAN is typically 25 to 35% too narrow, by our tests."], "structure": {"cell": {"a": 4.979, "b": 7.312, "c": 5.076, "beta": 90.31}, "sites": [["Ca", "2i", 0, 0.2562, 0], ["In", "1g", 0.5, 0, 0.5], ["Ga", "1h", 0.5, 0.5, 0.5], ["F", "2m", 0.2212, 0, 0.889], ["F", "2n", 0.237, 0.5, 0.7874], ["F", "4o", 0.2972, 0.3188, 0.3261]], "relaxed_in": "r²SCAN", "before_relaxation": {"source": "a calculated one from the Alexandria database", "space_group": "P2/m", "cell": {"a": 5.104, "b": 7.373, "c": 5.162, "beta": 90.95}, "sites": [["Ca", "2i", 0, 0.2564, 0], ["In", "1g", 0.5, 0, 0.5], ["Ga", "1h", 0.5, 0.5, 0.5], ["F", "2m", 0.1984, 0, 0.8616], ["F", "2n", 0.2321, 0.5, 0.781], ["F", "4o", 0.3028, 0.3175, 0.319]]}}, "values": {"formation_energy_eV_per_atom": -3.301, "energy_above_hull_meV_per_atom": 103, "cohesive_energy_eV_per_atom": 4.67, "band_gap_eV": 2.69, "gap_is_direct": false, "least_direct_gap_eV": 3.04, "density_g_per_cm3": 3.74, "volume_Å3_per_atom": 15.4, "magnetic_order": "none", "dimensions_of_bonding": 3, "is_polar": false, "nearest_neighbours_Å": {"Ga–F": 1.88, "Ca–F": 2.25, "In–F": 2.42}, "neighbours": {"Ca": "6 F (2 at 2.25, 2 at 2.26 and 2 at 2.40 Å)", "In": "6 F (2 at 2.42 and 4 at 2.69 Å)", "Ga": "6 F (4 at 1.88 and 2 at 1.97 Å) [GaF₆ octahedron]", "F1": "2 Ca at 2.25 Å and 1 In at 2.42 Å", "F2": "1 Ga at 1.97 Å and 2 Ca at 2.40 Å", "F3": "1 Ga at 1.88 Å, 1 Ca at 2.26 Å and 1 In at 2.69 Å"}, "shortest_distances_of_other_pairs_Å": {"Ca–Ca": 3.57, "In–Ga": 3.66, "Ca–Ga": 3.97}, "lowest_mixture_of_other_formulas": [{"formula": "CaGaF5", "space_group": "C2/c", "share_of_atoms": 0.583, "formation_energy_eV_per_atom": -3.481, "structure_is_by_analogy": true}, {"formula": "CaF2", "space_group": "Fm-3m", "share_of_atoms": 0.25, "formation_energy_eV_per_atom": -4.245, "structure_is_from": "the Materials Project"}, {"formula": "InF2", "space_group": "C2/c", "share_of_atoms": 0.125, "formation_energy_eV_per_atom": -2.498, "structure_is_from": "Alexandria"}, {"formula": "In", "share_of_atoms": 0.042}], "energy_above_that_mixture_meV_per_atom": 103}, "notes_on_the_results": {"notes": ["Through its 6 F, Ca shares edges with 2 Ca, and corners with 4 In and 4 Ga. Through its 6 F, In shares edges with 2 Ga, and corners with 8 Ca. Through its 6 F, Ga shares edges with 2 In, and corners with 8 Ca.", "No moments survive from a start with parallel spins.", "The band gap is indirect, from a point near k = (0.34, 0.5, −0.44) to the zone-boundary point k = (0.5, 0, 0). The least direct gap lies at the zone-boundary point k = (0.5, 0, 0). Here k is in the reciprocal axes of the conventional cell."]}, "run_times": {"relaxation_and_ground_state": ["The learned potential PET-MAD, first guess at the structure, which DFT may not use (12 atoms): 11 s on 4 vCPUs (Intel Xeon).", "r²SCAN single point, 2 runs (12 atoms): 14 s (60 k-points, spin-polarised) and 18 s (216 k-points) on 4 vCPUs (AMD EPYC).", "r²SCAN relaxation (12 atoms, 60 k-points, 6 steps): 17 s on 4 vCPUs (AMD EPYC).", "r²SCAN single point with band energies (12 atoms, 60 k-points, bands at 124 k-points): 9 s on 16 vCPUs (AMD EPYC).", "r²SCAN single point with band energies, 2 runs (12 atoms, 60 k-points): 11 s (bands at 37 k-points) and 14 s (bands at 48 k-points) on 4 vCPUs (AMD EPYC).", "Together these used 8.1 vCPU-minutes."]}}